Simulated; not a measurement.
{"formula": "CrNi2Pd", "space_group": "P4/mmm", "property": "orbital make-up of the electronic states", "method": {"name": "r²SCAN, with Löwdin's projections of the states", "program": "our DFT code", "known_error": "In our tests on 61 crystals, our DFT code and VASP agreed within 0.05 eV on a centre and 1 point on a share nine times in ten, but another choice of orbitals often changes a share by 10 to 60% of itself, and typically moves a centre by 0.1 eV, or by 0.3 for an early metal's d and 0.7 for a metal's p."}, "notes": ["Our DFT code projects the states on free atoms' orbitals, made orthogonal by Löwdin's method, and our own script averages over energy, so counts and shares are approximate.", "A shell's centre is the mean energy of the middle 80% of its filled states, over all its element's atoms, and its marks are the means around their 10% and 90% points. Its count includes its share of the bonds, so a formally empty shell has one too.", "Energies are from the Fermi level, and states are counted down to −12 eV, or −17 for Cr 3d. A shell may have gaps between its marks, so its centre is a mean and needn't be a level. Weight in a distant band can pull a mark far out, and the centre too.", "Densities of states are of both spins, and are converged to about 5%, except beside narrow peaks and in dips. Those at the Fermi level are averaged over about 0.1 eV, so beside a steep edge they take in its tail.", "The rest of the states lies in shells that aren't named, such as most elements' outer s, or in no orbital, as between the atoms. Most metals' empty p shells aren't projected on, so their neighbours' counts and shares take in part of that weight.", "The remaining notes are on the crystal's structure and ground state.", "r²SCAN puts the magnetic metals Cr, Fe and Co too low in energy beside many of their compounds, so one that has been made can seem unstable, most of all where that element is among its competing phases.", "r²SCAN can give a metal moments that are too large, or that the real one lacks, and can choose the wrong order."], "structure": {"cell": {"a": 2.595, "c": 7.298}, "sites": [["Cr", "1a", 0, 0, 0], ["Ni", "2h", 0.5, 0.5, 0.2411], ["Pd", "1b", 0, 0, 0.5]], "relaxed_in": "r²SCAN", "starting_structure": "a calculated one from the Alexandria database"}, "values": {"filled_shells": {"Cr 3d": {"electrons_per_atom": 5.0, "centre_eV": -2.15, "lower_mark_eV": -4.0, "upper_mark_eV": -0.5}, "Ni 3d": {"electrons_per_atom": 8.8, "centre_eV": -1.87, "lower_mark_eV": -3.7, "upper_mark_eV": -0.6}, "Pd 4d": {"electrons_per_atom": 9.3, "centre_eV": -3.21, "lower_mark_eV": -5.2, "upper_mark_eV": -0.8}}, "states_at_the_fermi_level_per_eV_per_atom": 0.79, "mean_states_per_eV_per_atom_in_ranges_from_the_fermi_level": {"−1.5 to 0 eV": 1.93, "−0.3 to 0 eV": 1.06, "0 to 0.3 eV": 0.66, "0 to 1.5 eV": 0.59}, "shares_at_the_fermi_level_percent": {"Ni 3d": 58, "Cr 3d": 16, "Pd 4d": 15, "the rest": 11}, "states_at_the_fermi_level_per_eV_per_atom_of_its_element": {"Cr 3d": 0.51, "Ni 3d": 0.91, "Pd 4d": 0.46}}, "ground_state": {"method": "r²SCAN", "program": "our DFT code", "energy_above_hull_meV_per_atom": 98, "magnetic_order": "ferrimagnetic"}, "notes_on_the_results": {"notes": ["Within 1.5 eV of the Fermi level the density of states, per eV and atom and averaged over about 0.1 eV, is highest (2.45) at −1.00 eV. Within 1.5 eV of the Fermi level it is lowest (0.48) at +1.25 eV."]}, "run_times": {"this_property": ["Our DFT code, r²SCAN single point with density of states (8 atoms, 10×10×10 k-mesh, 18×18×18 k-mesh for the density of states, spin-polarised): 71 s on 16 vCPUs (Intel Xeon)."]}}